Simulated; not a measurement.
{"formula": "HfPdSi", "space_group": "P2_1/m", "property": "electric field gradients and quadrupole couplings", "method": {"name": "r²SCAN", "program": "our DFT code", "known_error": "In our tests on 74 crystals, 83 quadrupole couplings of various elements lay typically 10% from the measured ones, and within 25% four times in five, though small ones can be far off."}, "notes": ["The gradients are for atoms at rest. Vzz is the tensor's principal value of largest size. A coupling is the size of eQVzz/h, for the isotope's tabulated quadrupole moment Q (Stone, IAEA, INDC(NDS)-0833, 2021). A site's number counts its element's sites in the structure's order.", "Spin–orbit coupling is left out, which can move the gradients at and beside Hf. In our tests it moved some heavy elements' by next to nothing, and Bi's in Bi₂Se₃ by over half."], "caution": "Some of these results are doubtful; see the notes after them.", "structure": {"cell": {"a": 6.573, "b": 3.899, "c": 11.268, "beta": 90.03}, "sites": [["Hf", "2e", 0.0232, 0.25, 0.2083], ["Hf", "2e", 0.5284, 0.25, 0.1208], ["Hf", "2e", 0.6552, 0.25, 0.4214], ["Pd", "2e", 0.0072, 0.25, 0.5912], ["Pd", "2e", 0.1447, 0.25, 0.9587], ["Pd", "2e", 0.6326, 0.25, 0.7056], ["Si", "2e", 0.2424, 0.25, 0.415], ["Si", "2e", 0.2678, 0.25, 0.7498], ["Si", "2e", 0.7572, 0.25, 0.916]], "relaxed_in": "r²SCAN", "starting_structure": "a calculated one from the Alexandria database"}, "values": {"sites": {"Hf1": {"Vzz_1e21_V_per_m2": 4.99, "asymmetry": 0.95, "Vzz_axis": "along b", "isotope": "177Hf", "quadrupole_coupling_size_MHz": 406, "highest_NQR_line_MHz": 78.6}, "Hf2": {"Vzz_1e21_V_per_m2": -4.68, "asymmetry": 0.39, "Vzz_axis": "at 66° to its shortest bond (to Si)", "isotope": "177Hf", "quadrupole_coupling_size_MHz": 381, "highest_NQR_line_MHz": 80.4}, "Hf3": {"Vzz_1e21_V_per_m2": -5.68, "asymmetry": 0.05, "Vzz_axis": "at 34° to its shortest bond (to Si)", "isotope": "177Hf", "quadrupole_coupling_size_MHz": 463, "highest_NQR_line_MHz": 99.1}, "Pd1": {"Vzz_1e21_V_per_m2": -1.57, "asymmetry": 0.46, "isotope": "105Pd", "quadrupole_coupling_size_MHz": 25.1, "highest_NQR_line_MHz": 7.25}, "Pd2": {"Vzz_1e21_V_per_m2": 2.09, "asymmetry": 0.03, "isotope": "105Pd", "quadrupole_coupling_size_MHz": 33.4, "highest_NQR_line_MHz": 10.0}, "Pd3": {"Vzz_1e21_V_per_m2": 1.69, "asymmetry": 0.85, "isotope": "105Pd", "quadrupole_coupling_size_MHz": 27.0, "highest_NQR_line_MHz": 7.32}, "Si1": {"Vzz_1e21_V_per_m2": 2.56, "asymmetry": 0.54}, "Si2": {"Vzz_1e21_V_per_m2": -1.58, "asymmetry": 0.08}, "Si3": {"Vzz_1e21_V_per_m2": 2.38, "asymmetry": 0.03}}}, "ground_state": {"method": "r²SCAN", "program": "our DFT code", "energy_above_hull_meV_per_atom": 8, "magnetic_order": "none"}, "notes_on_the_results": {"notes": ["The gradient at Pd1, Pd2 and Pd3 is what is left of large parts that cancel. In our repeats of gradients over 0.3 × 10²¹ V/m² that passed our other checks, our DFT code's and VASP's sizes differed by over a quarter at 3 of 36 sites of Pd and 12 of 55 of Pt.", "At Pd1, Pd2, Pd3, Si1, Si2 and Si3, a coarser mesh of k-points may change the gradient by up to a quarter, or by 0.04 × 10²¹ V/m² where it is small.", "Where the asymmetry is near 1, Vzz's sign and axis say little.", "The remaining notes are on the crystal's structure and ground state.", "The crystal lies 8 meV per atom above another structure of this formula, a measured one (COD 1522279) in space group Pnma."]}, "run_times": {"this_property": ["Our DFT code, r²SCAN single point with electric field gradients, 2 runs (18 atoms): 27 s (616 k-points) and 41 s (324 k-points) on 16 vCPUs."]}}